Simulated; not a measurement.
{"formula": "Cs2CeW3O12", "space_group": "R-3m", "property": "spin–orbit splittings at the band edges", "method": {"name": "r²SCAN with spin–orbit coupling", "program": "dft", "known_error": "In our tests on 11 semiconductors with no atom heavier than tellurium, r²SCAN's split-off energies were typically 5% under the measured ones (in Carrier and Wei, arXiv:cond-mat/0403409), while its gaps are usually too narrow, and its spin splittings have had only one test against measurement (Sakano et al., arXiv:1205.3005)."}, "notes": ["The bands, and so the gap, were made self-consistent with spin–orbit coupling, with no atom moved.", "The crystal has an inversion, which with time reversal keeps every level twofold, so no band's spins are split.", "Coordinates of k are in the reciprocal axes of the conventional cell.", "The remaining notes are on the crystal's structure and ground state.", "The gap in r²SCAN is typically 20 to 30% too narrow, by our tests.", "With spin–orbit coupling a gap in r²SCAN is usually too narrow, so it needn't be nearer the real one than the gap without."], "caution": "Some of these results are doubtful; see the notes after them.", "values": {"r²SCAN_gap_without_the_coupling_eV": 2.13, "r²SCAN_gap_with_the_coupling_eV": 2.01, "valence_top_at": "zone-boundary point k = (0, 0, 1.5)", "conduction_bottom_at": "zone-boundary point k = (0, 0, 1.5)", "valence_spin_splitting_meV": 0, "valence_spin_splitting_coefficient_α_eV_Å": 0, "conduction_spin_splitting_meV": 0, "conduction_spin_splitting_coefficient_α_eV_Å": 0}, "structure": {"cell": {"a": 7.368, "c": 19.048}, "sites": [["Cs", "6c", 0, 0, 0.38], ["Ce", "3a", 0, 0, 0], ["W", "9d", 0.5, 0, 0.5], ["O", "18h", 0.1221, 0.8779, 0.1788], ["O", "18h", 0.1417, 0.8583, 0.9308]], "relaxed_in": "r²SCAN", "starting_structure": "a calculated one from the Alexandria database"}, "ground_state": {"method": "r²SCAN", "program": "dft", "energy_above_hull_meV_per_atom": 49, "magnetic_order": "none"}, "notes_on_the_results": {"notes": ["Without the coupling, the valence edge at the zone-boundary point k = (0, 0, 1.5) has three levels within 211 meV. With it, the second pair of levels there lies 199 meV lower than the first, and the third 248 meV lower. The closest fit to one threefold level has a split-off energy of 87 meV, with the reverse of the coupling's sign in p orbitals. That doesn't count as a value, since unrelated levels can fit an energy so far under their spread by chance.", "Without the coupling, the conduction edge at the zone-boundary point k = (0, 0, 1.5) has three levels within 37 meV. With it, the second pair of levels there lies 80 meV higher than the first, and the third 112 meV higher. The closest fit to one threefold level has a split-off energy of 91 meV. That doesn't count as a value, since they may be unrelated f levels of Ce."]}, "run_times": {"this_property": ["r²SCAN+SOC single point with band energies (18 atoms, 3×3×3 k-mesh, with a search for the band edges over many further k-points): 16 s on 16 vCPUs (AMD EPYC)."]}}